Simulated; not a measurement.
{"formula": "C12H15N3S", "space_group": "P-1", "property": "spin–orbit splittings at the band edges", "method": {"name": "r²SCAN with spin–orbit coupling", "program": "dft", "known_error": "In our tests on 11 semiconductors with no atom heavier than tellurium, r²SCAN's split-off energies were typically 5% under the measured ones (in Carrier and Wei, arXiv:cond-mat/0403409), while its gaps are usually too narrow, and its spin splittings have had only one test against measurement (Sakano et al., arXiv:1205.3005)."}, "notes": ["The bands, and so the gap, were made self-consistent with spin–orbit coupling, with no atom moved.", "The crystal has an inversion, which with time reversal keeps every level twofold, so no band's spins are split.", "Coordinates of k are in the reciprocal axes of the conventional cell.", "The remaining notes are on the crystal's structure and ground state.", "In a crystal of molecules, the gap in r²SCAN+rVV10 was typically 35 to 45% narrower than by G₀W₀ in our tests."], "structure": {"cell": {"a": 7.176, "b": 7.394, "c": 11.423, "alpha": 93.29, "beta": 105.34, "gamma": 102.77}, "sites": [["C", "2i", 0.0155, 0.272, 0.4683], ["C", "2i", 0.0639, 0.2215, 0.5858], ["C", "2i", 0.0829, 0.8254, 0.3547], ["C", "2i", 0.1312, 0.2527, 0.0164], ["C", "2i", 0.1802, 0.7253, 0.5897], ["C", "2i", 0.1824, 0.225, 0.1526], ["C", "2i", 0.2353, 0.4525, 0.0136], ["C", "2i", 0.2405, 0.4223, 0.2226], ["C", "2i", 0.279, 0.8238, 0.4134], ["C", "2i", 0.3106, 0.7835, 0.8127], ["C", "2i", 0.3278, 0.7736, 0.5311], ["C", "2i", 0.3285, 0.5524, 0.141], ["H", "2i", 0.0297, 0.7668, 0.0231], ["H", "2i", 0.0436, 0.8642, 0.2629], ["H", "2i", 0.0574, 0.1348, 0.175], ["H", "2i", 0.1281, 0.3084, 0.4208], ["H", "2i", 0.1087, 0.4622, 0.2347], ["H", "2i", 0.1691, 0.5311, 0.7174], ["H", "2i", 0.1782, 0.1559, 0.9608], ["H", "2i", 0.215, 0.2137, 0.6305], ["H", "2i", 0.3, 0.6911, 0.1501], ["H", "2i", 0.3069, 0.1586, 0.1755], ["H", "2i", 0.3448, 0.4342, 0.3133], ["H", "2i", 0.3941, 0.8624, 0.3676], ["H", "2i", 0.3973, 0.791, 0.9979], ["H", "2i", 0.4801, 0.773, 0.5783], ["H", "2i", 0.491, 0.5746, 0.1626], ["N", "2i", 0.2267, 0.6665, 0.7083], ["N", "2i", 0.2351, 0.5182, 0.9122], ["N", "2i", 0.3257, 0.7042, 0.9176], ["S", "2i", 0.3935, 0.0162, 0.8165]], "relaxed_in": "r²SCAN+rVV10", "starting_structure": "a measured one from the Crystallography Open Database"}, "values": {"r²SCAN_gap_without_the_coupling_eV": 2.98, "r²SCAN_gap_with_the_coupling_eV": 2.98, "valence_top_at": "zone-boundary point k = (−0.5, 0.5, 0.5)", "conduction_bottom_at": "zone-boundary point k = (0, 0.5, 0)", "valence_spin_splitting_meV": 0, "valence_spin_splitting_coefficient_α_eV_Å": 0, "conduction_spin_splitting_meV": 0, "conduction_spin_splitting_coefficient_α_eV_Å": 0}, "ground_state": {"method": "r²SCAN+rVV10", "program": "dft", "energy_above_hull_meV_per_atom": 185, "magnetic_order": "none"}, "notes_on_the_results": {"notes": ["Without the coupling, neither edge is a threefold level that lies clear of the other bands, so no split-off energy is given."]}, "run_times": {"this_property": ["r²SCAN single point, 2 runs (62 atoms): 10 s (18 k-points) and 15 s (80 k-points) on 16 vCPUs.", "r²SCAN single point with band energies, 2 runs (62 atoms, 18 k-points): 10 s (bands at 29 k-points) and 17 s (bands at 107 k-points) on 16 vCPUs (AMD EPYC).", "r²SCAN+SOC single point with band energies (62 atoms, 18 k-points, with a search for the band edges over many further k-points): 20 s on 16 vCPUs (AMD EPYC).", "Together these used 19 vCPU-minutes."]}}